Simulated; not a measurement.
{"material": "amorphous SiO₂/largely crystalline HfO₂ with an oxide layer of 75% Lu and 25% Ti", "family": "dipole layers between amorphous silica and largely crystalline hafnia", "design": {"dopant": "Lu", "codopant": "Ti", "share": 25}, "added_cations_1e14_per_cm2": {"Lu": 5.44, "Ti": 1.81}, "method": "Learned potentials made this structure. NEP89 quenched the two films, and PET-MAD relaxed them, and then, with every mass set to 25 u, melted the middle of the stack at 5000 K, held it at 3200 K for 4.5 ps, cooled it to 1400 K in 9 ps and then to 100 K, and relaxed it. r²SCAN at 500 eV (PAW, Γ point, dipole correction) then relaxed it for up to 12 steps, towards 0.12 eV/Å. Atoms tagged 0 stayed where the potentials put them, and those tagged 2 moved as one body. The undoped stacks' and crystalline oxides' values were calculated beforehand in the DFT code, with the same PAW files. A threshold shift is the vacuum step of a blank, which is the same stack with a layer of HfO₂, less this stack's.", "check_against_measurements": "This method missed its check: for six elements, differences between mean shifts were 0.32 V off, where 0.25 was allowed and predicting no change gives 0.44. That supports a large change's direction, and not its size. The other quantities are unchecked. No measured shift was compared for Lu. Measured with Ti alone, in other stacks: about +0.25 V for 1 nm of its oxide (Maeng et al., Applied Physics Letters 96, 082905, 2010).", "limits": "There is no silicon channel, gate metal or fixed charge, and the layer was put at the interface by hand. The potentials have no explicit long-range electrostatics. PET-MAD's energies favour large dipoles more than r²SCAN's do, so it probably exaggerates differences between layers. The slab's free faces can set its gap. The melt's height is fixed by an assumed volume for each oxide, which the added thickness mostly repeats.", "note": "This is one small glass. Its step scatters from glass to glass by 0.6 to 1.2 V, depending on the layer, so only the mean of many is a prediction. A state's shares are as the DFT code divides it among the atoms, and another division would give other shares.", "zero_of_the_shifts": "The blank only adds HfO₂ to HfO₂, which should shift nothing, yet its vacuum step lies 0.26 ± 0.05 V from that of the stack with no layer, for an unknown cause. So the zero of these shifts is unsure by about that much, and those from the blank were mostly more negative than the measured ones. This layer's mean shift is negative from the blank and positive from the stack with no layer, so the calculation doesn't show which way it moves a threshold.", "threshold_shift_of_all_cells_V": {"mean": -0.221, "standard_error": 0.071, "cells": 128, "mean_from_the_stack_with_no_layer": 0.044}, "r2SCAN": {"vacuum_step_hafnia_less_silica_eV": -0.862, "slab_gap_eV": 3.21, "highest_filled_state_shares": {"O": 0.93, "Si": 0.03, "Hf": 0.0, "Lu": 0.04, "Ti": 0.0}, "lowest_empty_state_shares": {"O": 0.21, "Si": 0.01, "Hf": 0.04, "Lu": 0.01, "Ti": 0.74}, "threshold_shift_V": 0.408, "largest_force_left_eV_per_angstrom": 0.329, "dopants": {"Lu": {"effective_coordination_number": 5.14, "oxygen_bond_angstrom": 2.22, "share_of_its_oxygens_on_Si": 0.5, "share_of_its_oxygens_on_Hf": 0.59}, "Ti": {"effective_coordination_number": 4.79, "oxygen_bond_angstrom": 1.904, "share_of_its_oxygens_on_Si": 0.27, "share_of_its_oxygens_on_Hf": 0.64}}, "Si_O_Si_bridges": 41, "oxygens_on_one_Si": 14, "O_O_bonds": 0}, "structure_from_the_learned_potentials": {"cell_angstrom": [10.5, 10.5, 29.0], "elements": "O O Si Si Si O O O Si O O Si O O Si O Si O Si Si O O O O O Si O Si O O O O Si O Si Si O O Si O O O O Si O O O O O O Si O O Si O O O O O O Si O Si O Si Si O O O Si Si O O O O O O O Hf O O Hf O Hf O Hf Hf O Hf O Hf Hf O O Hf O O O Hf O O O O O O Hf O O Hf O O Hf O O Hf O Hf O Hf O Hf Hf Hf O Hf O Hf O O O Hf O O O O O O O O O Hf O O Hf O O O Lu O O Lu O Lu O Lu O Ti Lu O Ti O O Lu O O", "tags": "111000111001100110111010000111100000001000100111101011110011111010111000221111211121221112211211222122211221112111112111122122111212121122111112111111111111111111111", "positions_angstrom": [[5.177, 9.4, 19.318], [10.032, 1.172, 9.913], [1.384, 6.423, 11.096], [5.177, 0.056, 6.78], [10.236, 8.836, 7.166], [8.065, 0.122, 8.479], [0.971, 5.052, 11.896], [3.763, 0.002, 10.062], [7.89, 3.43, 13.288], [1.141, 4.42, 7.559], [4.697, 5.555, 5.599], [10.379, 4.684, 13.025], [7.621, 4.521, 14.462], [2.021, 5.082, 5.195], [1.091, 3.98, 5.993], [2.935, 6.687, 11.43], [6.491, 8.6, 15.937], [6.965, 6.523, 6.743], [9.271, 10.294, 9.489], [4.578, 3.903, 9.082], [1.182, 6.253, 9.482], [5.476, 10.496, 8.343], [7.786, 6.774, 9.13], [4.266, 1.364, 6.381], [8.49, 2.088, 6.75], [3.159, 6.142, 5.725], [2.283, 10.496, 5.409], [5.338, 9.958, 9.865], [9.08, 3.98, 12.342], [2.041, 1.786, 10.487], [5.484, 6.119, 10.743], [9.384, 10.019, 6.37], [2.674, 8.983, 5.923], [4.204, 9.258, 6.5], [2.622, 1.268, 6.393], [8.585, 3.684, 6.406], [8.774, 4.814, 7.587], [2.877, 6.382, 7.312], [3.064, 1.268, 9.3], [6.706, 0.15, 6.174], [2.934, 7.616, 5.041], [1.292, 8.655, 6.755], [0.94, 10.14, 11.639], [8.154, 0.487, 6.901], [1.854, 2.555, 5.815], [8.994, 9.556, 10.901], [3.217, 4.75, 9.255], [6.518, 3.139, 12.57], [5.133, 3.518, 10.552], [9.471, 7.399, 6.973], [4.997, 3.382, 12.149], [7.084, 4.106, 5.816], [9.874, 6.007, 13.771], [0.643, 1.184, 11.084], [6.211, 10.434, 11.124], [5.643, 8.37, 9.652], [10.009, 3.853, 5.56], [5.543, 4.683, 7.963], [4.735, 7.375, 13.128], [0.42, 7.626, 11.58], [10.223, 9.035, 11.95], [0.45, 3.656, 14.253], [4.425, 6.293, 11.989], [2.164, 1.002, 7.953], [6.636, 7.212, 10.257], [2.068, 5.464, 8.376], [0.422, 1.933, 12.476], [4.053, 2.412, 8.712], [4.25, 2.157, 12.946], [8.352, 6.4, 7.605], [6.032, 5.204, 6.489], [10.206, 9.215, 8.746], [9.394, 3.376, 22.314], [1.889, 10.236, 21.695], [9.701, 1.618, 20.209], [4.651, 1.454, 20.195], [7.651, 9.153, 20.157], [2.874, 8.258, 20.169], [3.331, 8.637, 22.144], [10.052, 6.872, 18.417], [7.019, 1.367, 18.671], [8.892, 6.14, 15.447], [9.973, 8.72, 23.959], [5.916, 3.792, 21.031], [1.919, 1.641, 23.62], [3.1, 1.6, 21.957], [8.809, 8.611, 18.498], [5.046, 5.749, 21.047], [8.91, 1.721, 18.207], [4.148, 3.418, 22.11], [8.706, 1.457, 22.11], [0.671, 0.096, 19.954], [0.079, 8.683, 19.884], [6.83, 4.792, 22.855], [5.936, 0.027, 21.003], [5.777, 2.566, 16.333], [9.785, 7.07, 22.073], [7.232, 7.783, 23.885], [5.956, 6.656, 22.934], [6.338, 9.724, 14.692], [9.9, 10.211, 21.819], [1.524, 3.592, 21.821], [2.0, 8.688, 23.774], [6.85, 2.035, 21.458], [7.941, 4.943, 16.987], [0.646, 6.963, 23.534], [1.743, 6.852, 21.835], [1.915, 1.79, 20.215], [6.095, 7.546, 19.914], [2.462, 5.146, 20.111], [1.912, 5.067, 23.843], [5.193, 1.818, 18.229], [2.15, 3.789, 18.001], [4.056, 4.983, 16.488], [2.208, 0.32, 16.352], [4.909, 8.35, 16.394], [8.739, 5.28, 22.075], [7.581, 6.923, 18.754], [1.05, 3.56, 19.738], [7.076, 7.145, 15.426], [1.07, 6.965, 19.878], [3.043, 5.213, 22.135], [0.531, 3.425, 23.515], [4.723, 6.91, 18.581], [8.402, 8.579, 22.48], [9.915, 1.46, 23.802], [3.571, 8.69, 18.226], [10.318, 5.226, 20.361], [2.242, 8.796, 16.412], [7.399, 10.373, 22.478], [3.722, 5.173, 18.447], [9.936, 5.25, 23.855], [0.178, 5.396, 16.397], [5.416, 8.428, 21.697], [7.711, 4.518, 20.291], [4.203, 0.492, 17.015], [3.961, 6.803, 23.195], [4.327, 0.06, 22.382], [2.771, 2.188, 15.368], [7.435, 6.918, 21.486], [8.832, 5.249, 18.746], [5.148, 3.79, 18.99], [2.067, 10.319, 18.396], [0.707, 10.31, 23.408], [9.39, 9.17, 13.286], [9.89, 3.477, 18.502], [0.738, 0.622, 14.918], [6.121, 4.623, 15.986], [8.344, 1.945, 13.833], [3.307, 10.259, 14.492], [2.312, 1.344, 13.39], [4.371, 4.786, 12.71], [7.328, 9.369, 12.615], [9.804, 10.465, 18.233], [3.571, 8.067, 14.728], [7.431, 9.173, 17.124], [10.004, 1.946, 14.624], [2.029, 4.274, 15.832], [7.344, 7.606, 11.629], [0.976, 7.091, 16.508], [9.434, 2.062, 16.291], [2.135, 6.497, 15.179], [5.043, 1.057, 14.96], [9.864, 7.837, 16.09], [2.176, 6.869, 18.102]]}, "structure_after_r2SCAN": {"cell_angstrom": [10.5, 10.5, 29.0], "elements": "O O Si Si Si O O O Si O O Si O O Si O Si O Si Si O O O O O Si O Si O O O O Si O Si Si O O Si O O O O Si O O O O O O Si O O Si O O O O O O Si O Si O Si Si O O O Si Si O O O O O O O Hf O O Hf O Hf O Hf Hf O Hf O Hf Hf O O Hf O O O Hf O O O O O O Hf O O Hf O O Hf O O Hf O Hf O Hf O Hf Hf Hf O Hf O Hf O O O Hf O O O O O O O O O Hf O O Hf O O O Lu O O Lu O Lu O Lu O Ti Lu O Ti O O Lu O O", "tags": "111000111001100110111010000111100000001000100111101011110011111010111000221111211121221112211211222122211221112111112111122122111212121122111112111111111111111111111", "positions_angstrom": [[5.74, 10.516, 19.04], [10.072, 1.165, 9.949], [1.526, 6.777, 10.894], [5.177, 0.056, 6.78], [10.236, 8.836, 7.166], [8.065, 0.122, 8.479], [1.383, 5.365, 11.706], [3.737, -0.084, 10.003], [8.133, 4.321, 13.157], [1.141, 4.42, 7.559], [4.697, 5.555, 5.599], [10.776, 5.184, 12.854], [8.062, 5.521, 14.241], [2.021, 5.082, 5.195], [1.091, 3.98, 5.993], [3.011, 7.325, 11.219], [6.844, 9.516, 15.696], [6.965, 6.523, 6.743], [9.276, 10.312, 9.5], [4.577, 3.93, 9.074], [1.239, 6.44, 9.34], [5.476, 10.496, 8.343], [7.861, 6.751, 9.12], [4.266, 1.364, 6.381], [8.49, 2.088, 6.75], [3.159, 6.142, 5.725], [2.283, 10.496, 5.409], [5.349, 9.993, 9.864], [9.405, 4.629, 12.198], [2.079, 1.735, 10.557], [5.444, 6.343, 10.641], [9.384, 10.019, 6.37], [2.674, 8.983, 5.923], [4.204, 9.258, 6.5], [2.622, 1.268, 6.393], [8.585, 3.684, 6.406], [8.774, 4.814, 7.587], [2.877, 6.382, 7.312], [3.058, 1.234, 9.324], [6.706, 0.15, 6.174], [2.934, 7.616, 5.041], [1.292, 8.655, 6.755], [0.736, 10.259, 11.86], [8.154, 0.487, 6.901], [1.854, 2.555, 5.815], [8.898, 9.623, 10.933], [3.185, 4.734, 9.272], [6.701, 4.3, 12.487], [5.263, 3.802, 10.507], [9.471, 7.399, 6.973], [5.18, 4.118, 12.068], [7.084, 4.106, 5.816], [10.541, 6.55, 13.61], [0.633, 1.252, 11.179], [6.126, 10.505, 11.163], [5.882, 8.481, 9.61], [10.009, 3.853, 5.56], [5.543, 4.683, 7.963], [4.956, 8.049, 12.83], [0.37, 7.798, 11.321], [10.117, 9.064, 11.94], [0.884, 4.137, 14.016], [4.449, 6.857, 11.836], [2.164, 1.002, 7.953], [6.755, 7.25, 10.213], [2.068, 5.464, 8.376], [0.443, 2.244, 12.411], [4.094, 2.396, 8.846], [4.574, 2.863, 12.887], [8.352, 6.4, 7.605], [6.032, 5.204, 6.489], [10.206, 9.215, 8.746], [10.033, 4.456, 22.03], [2.527, 11.317, 21.411], [10.294, 2.684, 19.955], [5.249, 2.589, 19.952], [8.228, 10.284, 19.807], [3.486, 9.31, 19.905], [3.969, 9.717, 21.859], [10.73, 7.931, 18.121], [7.51, 2.378, 18.431], [9.337, 7.257, 14.984], [10.611, 9.801, 23.674], [6.539, 4.869, 20.688], [2.557, 2.722, 23.336], [3.738, 2.68, 21.673], [9.428, 9.642, 18.093], [5.694, 6.815, 20.78], [9.408, 2.76, 18.029], [4.786, 4.499, 21.825], [9.344, 2.538, 21.825], [1.245, 1.152, 19.717], [0.649, 9.742, 19.587], [7.468, 5.873, 22.57], [6.592, 1.132, 20.7], [6.198, 3.514, 16.065], [10.424, 8.151, 21.788], [7.87, 8.864, 23.601], [6.595, 7.737, 22.649], [6.602, 10.562, 14.423], [10.538, 11.292, 21.534], [2.162, 4.673, 21.536], [2.638, 9.768, 23.489], [7.495, 3.125, 21.163], [8.425, 6.178, 16.678], [1.284, 8.043, 23.249], [2.381, 7.932, 21.551], [2.5, 2.86, 19.921], [6.739, 8.653, 19.633], [3.084, 6.207, 19.835], [2.55, 6.148, 23.559], [5.682, 2.814, 17.949], [2.662, 4.898, 17.737], [4.523, 6.013, 16.174], [2.595, 1.293, 16.178], [5.273, 9.271, 16.151], [9.377, 6.36, 21.79], [8.28, 8.009, 18.547], [1.626, 4.631, 19.477], [7.349, 8.109, 15.006], [1.691, 8.044, 19.624], [3.681, 6.293, 21.85], [1.169, 4.505, 23.23], [5.347, 7.967, 18.342], [9.04, 9.66, 22.196], [10.553, 2.54, 23.517], [4.162, 9.779, 17.981], [10.925, 6.308, 20.062], [2.613, 9.763, 16.184], [8.037, 11.454, 22.193], [4.279, 6.272, 18.14], [10.574, 6.331, 23.57], [0.573, 6.4, 16.165], [6.054, 9.508, 21.412], [8.329, 5.589, 19.941], [4.674, 1.402, 16.79], [4.599, 7.884, 22.911], [4.965, 1.141, 22.097], [3.069, 3.143, 15.282], [8.074, 8.018, 21.204], [9.474, 6.307, 18.36], [5.725, 4.856, 18.617], [2.621, 11.314, 18.193], [1.345, 11.39, 23.123], [9.289, 8.895, 13.3], [10.456, 4.493, 18.208], [0.994, 1.465, 14.892], [6.6, 5.582, 15.812], [8.399, 2.824, 13.763], [3.597, 11.247, 14.299], [2.493, 2.374, 13.313], [4.278, 5.393, 12.609], [7.105, 9.234, 12.577], [10.375, 11.55, 17.929], [3.88, 9.05, 14.503], [7.847, 10.084, 16.817], [10.164, 2.64, 14.448], [2.455, 5.263, 15.612], [7.497, 7.472, 11.599], [1.408, 8.088, 16.351], [9.641, 3.058, 16.073], [2.519, 7.475, 14.96], [5.466, 1.946, 14.717], [10.246, 8.875, 15.944], [2.768, 7.895, 17.836]]}, "run_times": ["melt and quench of 2 cells with the learned potential PET-MAD, 64 runs (165 atoms): 2,186 to 5,502 s each on 4 vCPUs (AMD EPYC, Intel Xeon).", "r²SCAN relaxation, 128 runs (165 atoms): 105 to 862 s each on 16 vCPUs (AMD EPYC, Intel Xeon).", "HSE06 single point, 4 runs (165 atoms): 472 to 562 s each on 16 vCPUs (AMD EPYC)."]}